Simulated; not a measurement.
{"series": "The resistance of grain boundaries in RuAl (CsCl type): symmetric tilt about [-111]", "what_changes": "the tilt angle, which is 0° on (110). A member keeps its usual name, which may be another description of the same boundary.", "about": "These values are gathered from the members' own records, and the series may have further members that aren't given here. A pair of members is compared in the methods that have both. The methods disagree on it if two put it in opposite orders, each by more than any stated margin, and it's otherwise too close to tell if one is within that margin. Signs are counted likewise. A percentage is null where the mean size is within the margin. Agreement between methods doesn't show that they're right.", "quantities": [{"quantity": "the specific resistance at 300 K, in fΩ m²", "methods_and_checks": [{"for": ["Σ31 (651)[-111] symmetric tilt boundary, at 17.9°", "Σ21 (541)[-111] symmetric tilt boundary, at 21.8°", "Σ39 (752)[-111] symmetric tilt boundary, at 32.2°", "Σ7 (321)[-111] symmetric tilt boundary, at 38.2°", "Σ19 (532)[-111] symmetric tilt boundary, at 46.8°", "Σ37 (743)[-111] symmetric tilt boundary, at 50.6°", "Σ3 (112)[1-10] symmetric tilt boundary, at 60°"], "about": "Landauer transmission from plane-wave DFT, in r²SCAN, PBEsol and LAK (the meta-GGA of Lebeda, Aschebrock and Kümmel), across one flat, ordered boundary that r²SCAN relaxed from potentials' proposals. The resistance leaves out the perfect crystals' ballistic one. We found no usable measurement of the resistance of a boundary or fault in such a compound. On elemental metals' clean boundaries this method missed its lab check, as in earlier studies, since real polycrystals resisted up to several times as much."}, {"for": ["Σ13 (431)[-111] symmetric tilt boundary, at 27.8°"], "about": "Landauer transmission from plane-wave DFT, in r²SCAN, PBEsol and LDA, across one flat, ordered boundary that r²SCAN relaxed from potentials' proposals. The resistance leaves out the perfect crystals' ballistic one. We found no usable measurement of the resistance of a boundary or fault in such a compound. On elemental metals' clean boundaries this method missed its lab check, as in earlier studies, since real polycrystals resisted up to several times as much."}], "members": [{"member": "Σ31 (651)[-111] symmetric tilt boundary, at 17.9°", "r²SCAN": 0.585, "PBEsol": 0.564, "LAK": 0.613}, {"member": "Σ21 (541)[-111] symmetric tilt boundary, at 21.8°", "r²SCAN": 0.722, "PBEsol": 0.684, "LAK": 0.773}, {"member": "Σ13 (431)[-111] symmetric tilt boundary, at 27.8°", "note": "In PBEsol and LDA: the program warned of lost moment.", "r²SCAN": 1.24, "PBEsol": 1.06, "LDA": 1.05}, {"member": "Σ39 (752)[-111] symmetric tilt boundary, at 32.2°", "r²SCAN": 0.989, "PBEsol": 0.938, "LAK": 1.06}, {"member": "Σ7 (321)[-111] symmetric tilt boundary, at 38.2°", "r²SCAN": 1.12, "PBEsol": 1.07, "LAK": 1.18}, {"member": "Σ19 (532)[-111] symmetric tilt boundary, at 46.8°", "note": "In the transmission's longer slab r²SCAN leaves a force of 0.12 eV/Å on a relaxed atom.", "r²SCAN": 0.844, "PBEsol": 0.807, "LAK": 0.892}, {"member": "Σ37 (743)[-111] symmetric tilt boundary, at 50.6°", "note": "The bicrystal in which it was searched was distorted even in its grains' middles, so thicker grains may have another form. In the transmission's longer slab r²SCAN leaves a force of 0.11 eV/Å on a relaxed atom.", "r²SCAN": 0.771, "PBEsol": 0.739, "LAK": 0.815}, {"member": "Σ3 (112)[1-10] symmetric tilt boundary, at 60°", "r²SCAN": 0.655, "PBEsol": 0.622, "LAK": 0.698}], "agreement": {"margin": 0.02, "all methods": {"on_each_member's_sign": {"agree": 8, "disagree": 0}, "on_each_pair's_order": {"agree": 27, "disagree": 0, "too_close_to_tell": 1}}, "PBEsol against r²SCAN": {"on_each_member's_sign": {"agree": 8, "disagree": 0}, "on_each_pair's_order": {"agree": 27, "disagree": 0, "too_close_to_tell": 1}, "mean_difference": -0.0552, "mean_absolute_difference_as_percent_of_the_mean_size": 6.4, "mean_absolute_difference_in_changes_between_members_as_percent_of_their_mean_size": 16.2}, "LAK against r²SCAN": {"on_each_member's_sign": {"agree": 7, "disagree": 0}, "on_each_pair's_order": {"agree": 21, "disagree": 0}, "mean_difference": 0.0493, "mean_absolute_difference_as_percent_of_the_mean_size": 6.1, "mean_absolute_difference_in_changes_between_members_as_percent_of_their_mean_size": 7.1}}}]}